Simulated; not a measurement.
{"series": "Co on B's site in different crystals, at a charge of −1, as a scatterer of heat", "what_changes": "the host, in order of its own conductivity", "about": "These values are gathered from the members' own records, and the series may have further members that aren't given here. A pair of members is compared in the methods that have both. The methods disagree on it if two put it in opposite orders, each by more than any stated margin, and it's otherwise too close to tell if one is within that margin. Signs are counted likewise. A percentage is null where the mean size is within the margin. Agreement between methods doesn't show that they're right.", "quantities": [{"quantity": "the thermal resistivity that 1e20 defects per cm³ add at 300 K, in m K/kW", "methods_and_checks": ["Each value is from VASP's force constants in that method, our T-matrix for one defect, and phono3py's Boltzmann equation, with our own sum over the three lowest branches. HSE06 and PBEsol take part of their force constants from r²SCAN, so the three aren't independent. Scattering by free carriers is left out, and for dopants that give them the measured added resistivity is typically four times r²SCAN's. For other impurities r²SCAN's is typically off by a factor of 1.6, either way. Both missed our pass mark of 1.5. Defects nearly always lower the conductivity, so the tally of signs says little here."], "members": [{"member": "cubic BN", "r²SCAN": 1.77, "HSE06": 1.68, "PBEsol": 1.71}, {"member": "BAs", "r²SCAN": 5.77, "HSE06": 6.04, "PBEsol": 5.64}], "agreement": {"all methods": {"on_each_member's_sign": {"agree": 2, "disagree": 0}, "on_each_pair's_order": {"agree": 1, "disagree": 0}}, "HSE06 against r²SCAN": {"on_each_member's_sign": {"agree": 2, "disagree": 0}, "on_each_pair's_order": {"agree": 1, "disagree": 0}, "mean_difference": 0.09, "mean_absolute_difference_as_percent_of_the_mean_size": 4.8, "mean_absolute_difference_in_changes_between_members_as_percent_of_their_mean_size": 9.0}, "PBEsol against r²SCAN": {"on_each_member's_sign": {"agree": 2, "disagree": 0}, "on_each_pair's_order": {"agree": 1, "disagree": 0}, "mean_difference": -0.095, "mean_absolute_difference_as_percent_of_the_mean_size": 2.5, "mean_absolute_difference_in_changes_between_members_as_percent_of_their_mean_size": 1.7}}}, {"quantity": "the fall in the conductivity, as a mean over directions, at 300 K with 1e20 defects per cm³, in per cent", "methods_and_checks": ["Each value is from VASP's force constants in that method, our T-matrix for one defect, and phono3py's Boltzmann equation, with our own sum over the three lowest branches. HSE06 and PBEsol take part of their force constants from r²SCAN, so the three aren't independent. Scattering by free carriers is left out, and for dopants that give them the measured added resistivity is typically four times r²SCAN's. For other impurities r²SCAN's is typically off by a factor of 1.6, either way. Both missed our pass mark of 1.5. Defects nearly always lower the conductivity, so the tally of signs says little here."], "members": [{"member": "cubic BN", "r²SCAN": 58.3, "HSE06": 59.7, "PBEsol": 59.1}, {"member": "BAs", "r²SCAN": 89.3, "HSE06": 90.7, "PBEsol": 87.6}], "agreement": {"margin": 1.0, "all methods": {"on_each_member's_sign": {"agree": 2, "disagree": 0}, "on_each_pair's_order": {"agree": 1, "disagree": 0}}, "HSE06 against r²SCAN": {"on_each_member's_sign": {"agree": 2, "disagree": 0}, "on_each_pair's_order": {"agree": 1, "disagree": 0}, "mean_difference": 1.4, "mean_absolute_difference_as_percent_of_the_mean_size": 1.9, "mean_absolute_difference_in_changes_between_members_as_percent_of_their_mean_size": 0.0}, "PBEsol against r²SCAN": {"on_each_member's_sign": {"agree": 2, "disagree": 0}, "on_each_pair's_order": {"agree": 1, "disagree": 0}, "mean_difference": -0.45, "mean_absolute_difference_as_percent_of_the_mean_size": 1.7, "mean_absolute_difference_in_changes_between_members_as_percent_of_their_mean_size": 8.1}}}, {"quantity": "the guest's mean stiffness against being moved alone, as a change in per cent from that of the atom that it replaces", "methods_and_checks": ["Each value is from VASP's force constants in that method, our T-matrix for one defect, and phono3py's Boltzmann equation, with our own sum over the three lowest branches. HSE06 and PBEsol take part of their force constants from r²SCAN, so the three aren't independent. Scattering by free carriers is left out, and for dopants that give them the measured added resistivity is typically four times r²SCAN's. For other impurities r²SCAN's is typically off by a factor of 1.6, either way. Both missed our pass mark of 1.5."], "members": [{"member": "cubic BN", "r²SCAN": -6.0, "HSE06": -7.0, "PBEsol": -11.0}, {"member": "BAs", "r²SCAN": 9.0, "HSE06": 2.0, "PBEsol": 11.0}], "agreement": {"margin": 2.0, "all methods": {"on_each_member's_sign": {"agree": 1, "disagree": 0, "too_close_to_tell": 1}, "on_each_pair's_order": {"agree": 1, "disagree": 0}}, "HSE06 against r²SCAN": {"on_each_member's_sign": {"agree": 1, "disagree": 0, "too_close_to_tell": 1}, "on_each_pair's_order": {"agree": 1, "disagree": 0}, "mean_difference": -4.0, "mean_absolute_difference_as_percent_of_the_mean_size": 53.3, "mean_absolute_difference_in_changes_between_members_as_percent_of_their_mean_size": 40.0}, "PBEsol against r²SCAN": {"on_each_member's_sign": {"agree": 2, "disagree": 0}, "on_each_pair's_order": {"agree": 1, "disagree": 0}, "mean_difference": -1.5, "mean_absolute_difference_as_percent_of_the_mean_size": 46.7, "mean_absolute_difference_in_changes_between_members_as_percent_of_their_mean_size": 46.7}}}]}